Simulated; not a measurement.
{"formula": "La3Se4", "space_group": "I-43d", "property": "relaxed structure and ground state", "method": {"name": "optB86b-vdW", "program": "VASP 6.6.1", "in_general": "The crystal is relaxed with density functional theory in VASP, a plane-wave PAW code, using optB86b-vdW, a nonlocal van der Waals functional, with spin. DFT starts from a learned potential's guess (PET-MAD or PET-OMat) where that lies near the starting structure, and from the starting structure too where the guess goes far. A few collinear magnetic orders are tried wherever a moment survives, and the relaxation keeps the starting symmetry unless such an order lowers it. All this is at 0 K, for perfectly ordered crystals, without zero-point energy, spin–orbit coupling or a Hubbard U. VASP gives the energies, forces and stresses, and our own optimiser moves the atoms and the cell, with the stress corrected for the finite cutoff."}, "values": {"volume_Å3_per_atom": 26.3, "density_g_per_cm3": 6.61, "formation_energy_eV_per_atom": -2.087, "band_gap_eV": 0.0, "magnetic_order": "none"}, "structure": {"cell": {"a": 9.03}, "sites": [["La", "12a", 0.375, 0, 0.25], ["Se", "16c", 0.0759, 0.0759, 0.0759]], "relaxed_in": "optB86b-vdW", "starting_structure": "a measured one from the Crystallography Open Database", "before_relaxation": {"space_group": "I-43d", "cell": {"a": 9.06}, "sites": [["La", "12a", 0.375, 0, 0.25], ["Se", "16c", 0.075, 0.075, 0.075]]}}, "measured": ["Measured at an unlisted temperature: a = 9.060 Å (Solid Compound of Transition Elements, Int. Conference Stuttgart 1979, page 114, 1973; COD 1537932). The relaxed volume is 1.0% smaller. In the measured cell, the relaxed fractional coordinates put every atom within 0.02 Å of its measured place."], "notes_on_the_results": {"notes": ["Relaxed La₃Se₄: space group I-43d, 14 atoms in the primitive cell, 26.30 Å³ per atom, 6.61 g/cm³", "Neighbours: La has 8 Se (4 at 3.05 and 4 at 3.20 Å). Se has 6 La (3 at 3.05 and 3 at 3.20 Å).", "Formation energy: −2.087 eV per atom, from double hcp La (space group P6_3/mmc) and trigonal Se (space group P3_121).", "Magnetism: no moments. No lower state came from starting with parallel spins.", "Band gap (optB86b-vdW): none, so it is a metal. The density of states at the Fermi level, averaged over about 0.1 eV, is 1.01 per eV per atom."]}, "run_times": {"this_calculation": ["VASP, optB86b-vdW single point, 4 runs (14 atoms): from 63 s (3×3×3 k-mesh, spin-polarised, light settings) to 1.7 min (4×4×4 k-mesh, spin-polarised, light settings) on 16 vCPUs, summing to 5.7 min.", "The learned potential PET-OMat, finite-difference Hessian to precondition DFT's relaxation (14 atoms): 9 s on 4 vCPUs (Intel Xeon).", "VASP, optB86b-vdW relaxation (14 atoms, 4×4×4 k-mesh, 4 steps): 4.4 min on 16 vCPUs (Intel Xeon).", "VASP, optB86b-vdW single point with band energies (14 atoms, 5×5×5 k-mesh, bands at 32 k-points): 3.6 min on 16 vCPUs (Intel Xeon).", "Together these used 3.6 vCPU-hours."]}}